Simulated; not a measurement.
{"formula": "AcI2Cl", "space_group": "Cmcm", "property": "refractive index and optical absorption", "method": {"name": "r²SCAN+rVV10 by independent particles, moved to HSE06's gap, without excitons, local fields, phonons or spin–orbit coupling", "program": "dft", "known_error": "In our tests on 54 crystals with direct gaps over 1.2 eV, it missed the refractive index measured below the gap by 3% on average, while Abbe numbers were about a quarter too high, and absorption near the edge was often only half the measured."}, "notes": ["Local fields would lower the index and the absorption most for light polarised perpendicular to its layers. In our tests on four layered semiconductors, that index less the one within the layers was 0.2 to 0.6 too high, so a large birefringence may be half the real one, and a small one many times too small or of the wrong sign. If p, d or f levels of I form a band edge, spin–orbit coupling mixes them, which can brighten a weak or forbidden transition, though not one that parity forbids, and can shrink the spread between polarisations.", "The onsets rest on HSE06's gap, which is too narrow in such halides, and leave out excitons, which lower a real edge and so take back part of that error. In our tests on five, that gap lay from 1.5 eV under the measured edge of absorption to 0.3 above it.", "Coordinates of k are in the reciprocal axes of the conventional cell.", "The remaining notes are on the crystal's structure and ground state.", "The gap of a halide in r²SCAN+rVV10 is typically 25 to 35% too narrow, by our tests.", "With spin–orbit coupling a gap in r²SCAN+rVV10 is usually too narrow, so it needn't be nearer the real one than the gap without."], "caution": "Some of these results are doubtful; see the notes after them.", "structure": {"cell": {"a": 4.454, "b": 13.826, "c": 10.103}, "sites": [["Ac", "4c", 0, 0.2373, 0.25], ["I", "8f", 0, 0.1354, 0.5622], ["Cl", "4c", 0, 0.6037, 0.25]], "relaxed_in": "r²SCAN+rVV10", "starting_structure": "a calculated one from the Alexandria database"}, "values": {"refractive_index_at_long_wavelengths": 2.03, "electronic_permittivity": 4.13, "refractive_index_at_589_nm": 2.09, "refractive_index_at_589_nm_by_polarisation": {"along a": 2.1, "along b": 2.02, "along c": 2.16}, "birefringence_at_long_wavelengths": 0.122, "birefringence_at_589_nm": 0.141, "abbe_number": 24, "onset_of_direct_absorption_at_1_per_μm_eV": 4.43, "onset_above_band_gap_eV": 0.38, "onset_of_direct_absorption_at_10_per_μm_eV": 4.78, "direct_absorption_at_589_nm_per_μm": 0, "efficiency_of_an_ideal_solar_cell_0.5_μm_thick_by_direct_absorption_percent": 0.0}, "ground_state": {"method": "r²SCAN+rVV10", "program": "dft", "energy_above_hull_meV_per_atom": 41, "magnetic_order": "none"}, "notes_on_the_results": {"notes": ["Every transition is moved up by 0.54 eV, which makes the least direct gap 4.08 eV, as in HSE06. The band gap in HSE06 is 4.05 eV, and without phonons nothing is absorbed between the two.", "The transition across r²SCAN+rVV10's least direct gap, at the zone-boundary point k = (0, 1, 0), is forbidden or nearly so: its Kane energy 2|p|²/m is under 0.01 eV. The first transition at that point whose mean Kane energy is 1 eV or more lies 0.76 eV higher.", "Direct absorption that is under 1 per μm, but can still matter in a thick piece, begins at the least direct gap of 4.08 eV.", "Some polarisation reaches 1 per μm at 4.38 eV, and at 4.65 eV all of them do, a spread of 0.28 eV. By axis, it is first reached at 4.59 eV along a, 4.65 eV along b and 4.38 eV along c.", "Up to 11 eV, the mean ε₂, smoothed by 0.1 eV, has a peak of 9.2 at 6.4 eV.", "Spin–orbit coupling, which is left out, narrows the least direct gap by 0.22 eV, and may move the onsets by as much."]}, "run_times": {"this_property": ["HSE06 single point with band energies (8 atoms, 24 k-points, bands at 4 k-points): 53 s on 16 vCPUs (Intel Xeon).", "r²SCAN+rVV10 single point with independent-particle optics, 2 runs (8 atoms, 81 k-points): 58 s (1 k-point for the optics, 49 empty bands) and 12 min (77 empty bands, k·p interpolation between the k-points) on 4 vCPUs (Intel Xeon).", "Together these used 67 vCPU-minutes."]}}